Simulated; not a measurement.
{"formula": "Ni4RuPt3", "space_group": "C2/m", "property": "magnetic moments under pressure", "method": {"name": "r²SCAN, from cells of slightly less and more volume with the shape and atoms relaxed, at 0 K", "program": "dft", "known_error": "In our tests of r²SCAN on three strongly magnetic metals, the net moment's fall with pressure was within 12% of the measured one in two of them, but three times too small in YFe₂, and in 29 crystals whose d ln m/d ln V was 1 or more, another meta-GGA found no magnetic order in half, and typically differed by a factor of two in the rest."}, "notes": ["The values leave out spin–orbit coupling.", "The remaining notes are on the crystal's structure and ground state.", "The magnetic orders were compared without spin–orbit coupling, which is strong on Ru, and can change which is lowest.", "r²SCAN can give a metal moments that are too large, or that the real one lacks, and can choose the wrong order."], "structure": {"cell": {"a": 8.132, "b": 3.798, "c": 7.599, "beta": 117.77}, "sites": [["Ni", "4i", 0.2503, 0, 0.8781], ["Ni", "4i", 0.2495, 0, 0.3713], ["Ru", "2a", 0, 0, 0], ["Pt", "2c", 0, 0, 0.5], ["Pt", "4i", 0.4984, 0, 0.754]], "relaxed_in": "r²SCAN", "starting_structure": "a calculated one from the Alexandria database"}, "values": {"log_moment_slope_with_log_volume": 2.01, "hydrostatic_bulk_modulus_GPa": 223}, "ground_state": {"method": "r²SCAN", "program": "dft", "energy_above_hull_meV_per_atom": 67, "magnetic_order": "ferromagnetic"}, "notes_on_the_results": {"notes": ["With 2% less and more volume (steps of 0.02 in ln V), and the shape and atoms relaxed, in the same magnetic order, the pressure changes by +4.65 and −4.28 GPa, which is a bulk modulus of 223 GPa. Each 1% of volume changes a by 0.40%, b by 0.29% and c by 0.27%, and the angles too.", "The integral of the spin density's size, which is 0.88 μB per atom, changes by −4.63% when squeezed and by +3.41% when stretched, so d ln m/d ln V is 2.01. The net moment changes by −0.284 and +0.206 μB per formula unit."]}, "run_times": {"this_property": ["r²SCAN relaxation in a fixed cell, 7 runs (8 atoms, 882 k-points, spin-polarised): from 35 s (2 steps) to 1.9 min (1 step) on 16 vCPUs (Intel Xeon), summing to 7.9 min."]}}